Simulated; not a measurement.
{"molecule": "Ru(C6H6)", "what": "The cross section and rate for the ionisation of (benzene)ruthenium by electrons, with its polarisability, in the gas", "formula": "C6H6Ru", "ligands": {"C6H6": "benzene"}, "about": "Each species is calculated as one molecule in vacuum, in its lowest form found. Molecules are chosen to fill series, and some have never been made.", "series": ["The ions of M(C6H6), in the gas", "The ions of RuL (L neutral), in the gas"], "method": {"structure": "The lowest form found of the neutral, a triplet, from starts that the learned potential OrbMol-v2 proposed. It was relaxed in ωB97X-D3(BJ), in PySCF.", "cross_section": "The binary-encounter-Bethe (BEB) model of Kim and Rudd (Phys. Rev. A 50, 3954), a formula with no fitted constant, on the binding and kinetic energies of Hartree–Fock orbitals from PySCF 2.15.1. Those are in def2-TZVP. The level with the largest share (84%) of the orbital that ωB97X-D3(BJ)'s ion lacks is moved to ωB97M-V's vertical ionisation energy, as is any that lies above that, and the others keep Hartree–Fock's energies, which are often too deep. The rates depend strongly on those levels, so they're rougher than the peak. It's the total over all the ions that a collision gives, but leaves out excitation followed by autoionisation. Orbitals of like energies are listed together. Atoms beyond Ne have that basis uncontracted, and SBKJC core potentials, after Huo and Kim (Chem. Phys. Lett. 319, 576). Ionisation from those cores is left out.", "on_G₀W₀'s_levels": "The same sum, on ωB97X-D3(BJ)'s orbitals in that basis, with their binding energies from PySCF's G₀W₀ (density-fitted, by analytic continuation), and with no level moved. Each estimates a band of the photoelectron spectrum, without spin–orbit coupling, though beyond about 20 eV a real band often breaks up into satellites. Levels that DFT puts deeper than 40 eV only keep DFT's energies, and are marked so. A level's make-up is Löwdin's, in the free atoms' orbitals. Each spin has levels of its own, which only roughly stand for the ion's multiplets.", "dipole_and_polarisability": "ωB97M-V without its VV10 term, in PySCF, with all electrons in x2c-TZVPPall and diffuse functions. The polarisability is the electronic part alone, from the dipole in small static fields."}, "checks_against_measurements": ["On 1 measured peak cross section of a transition metal's compound, BEB on Hartree–Fock's levels is off by 0.30 Å² (2.0%), but that is too few to judge. BEB on G₀W₀'s levels is off by 9.7%.", "The rates, and the cross sections away from the peak, aren't checked.", "On 23 measured first photoelectron bands of transition metals' compounds (mostly closed shells), G₀W₀ is off by a mean of 0.25 eV (2.6%) and at most 0.7 eV, which passes the limit of 5% that was set beforehand. Their deeper levels aren't checked.", "On 16 measured polarisabilities (of hydrides, halides, three metallocenes and OsO4), ωB97M-V is off by a mean of 0.31 Å³ (3.6%), which passes the limit of 6% that was set beforehand, as do its trends. It had no case like this one, so this counts as unchecked."], "vertical_ionisation_energy_eV": {"ωB97M-V": 6.17, "PBE0-D3(BJ)": 6.31, "r²SCAN-D4": 6.37, "B2GP-PLYP-D3(BJ)": 6.42, "CCSD(T)": 6.31}, "Hartree–Fock_orbitals_[binding_eV,kinetic_eV,electrons]": [[6.8, 49.0, 2], [7.3, 44.7, 2, "moved to the ionisation energy"], [8.5, 63.7, 1], [9.6, 63.2, 3], [10.6, 30.1, 2], [11.8, 49.7, 2], [13.4, 36.8, 4], [13.5, 25.2, 1], [14.0, 26.0, 1], [16.2, 31.7, 4], [16.4, 38.7, 2], [17.5, 34.1, 2], [19.2, 25.8, 2], [22.3, 38.3, 4], [27.6, 41.4, 4], [31.0, 39.1, 2], [55.3, 59.5, 3], [60.1, 59.4, 3], [82.9, 37.0, 1], [86.9, 36.8, 1], [305.8, 435.9, 12]], "BEB_cross_section_Å²": {"8 eV": 0.912, "10 eV": 2.15, "12 eV": 3.64, "15 eV": 6.05, "20 eV": 10.0, "30 eV": 15.6, "50 eV": 20.0, "70 eV": 20.8, "100 eV": 20.1, "200 eV": 15.9, "500 eV": 9.31, "1000 eV": 5.65}, "its_peak": {"eV": 70, "Å²": 20.8}, "BEB_rate_coefficient_for_Maxwellian_electrons_m³_per_s": {"kT = 2 eV": {"value": 2.5e-15, "with_the_methods'_highest_and_lowest_ionisation_energies": [2.3e-15, 2.5e-15]}, "kT = 3 eV": {"value": 1.1e-14, "with_the_methods'_highest_and_lowest_ionisation_energies": [1.1e-14, 1.1e-14]}, "kT = 5 eV": {"value": 4.6e-14, "with_the_methods'_highest_and_lowest_ionisation_energies": [4.4e-14, 4.6e-14]}, "kT = 10 eV": {"value": 1.8e-13, "with_the_methods'_highest_and_lowest_ionisation_energies": [1.7e-13, 1.8e-13]}}, "on_G₀W₀'s_levels": {"G₀W₀_levels_[binding_eV,kinetic_eV,electrons,make-up]": [[6.3, 54.7, 2, "59% Ru 4d, 37% C 2p"], [6.7, 53.7, 2, "75% Ru 4d, 24% C 2p"], [6.7, 62.6, 1, "94% Ru 4d"], [7.5, 64.1, 1, "94% Ru 4d"], [7.6, 57.5, 2, "81% Ru 4d"], [10.2, 32.8, 2, "87% C 2p"], [10.5, 40.3, 2, "67% C 2p, 29% Ru 4d"], [12.3, 37.4, 4, "68% C 2p, 29% H 1s"], [12.7, 26.7, 2, "92% C 2p"], [14.7, 39.1, 2, "95% C 2p"], [14.8, 32.1, 4, "68% C 2p, 24% H 1s"], [15.9, 35.2, 2, "41% H 1s, 35% C 2p"], [17.4, 26.1, 2, "59% C 2p, 26% H 1s"], [19.6, 39.1, 4, "48% C 2p, 32% C 2s"], [23.6, 42.3, 4, "59% C 2s, 26% C 2p"], [26.3, 39.7, 2, "68% C 2s"], [50.2, 59.9, 3, "99% Ru 4p", "DFT's"], [51.9, 59.9, 3, "99% Ru 4p", "DFT's"], [73.8, 37.3, 1, "97% Ru 4s", "DFT's"], [75.3, 37.3, 1, "97% Ru 4s", "DFT's"], [279.9, 435.5, 12, "99% C 1s", "DFT's"]], "BEB_cross_section_Å²": {"8 eV": 0.987, "10 eV": 2.67, "12 eV": 4.49, "15 eV": 7.47, "20 eV": 12.3, "30 eV": 18.6, "50 eV": 23.3, "70 eV": 24.0, "100 eV": 23.0, "200 eV": 18.0, "500 eV": 10.5, "1000 eV": 6.35}, "its_peak": {"eV": 68, "Å²": 24.0}, "BEB_rate_coefficient_for_Maxwellian_electrons_m³_per_s": {"kT = 2 eV": 3e-15, "kT = 3 eV": 1.4e-14, "kT = 5 eV": 5.6e-14, "kT = 10 eV": 2.1e-13}, "agreement": "Its first level, at 6.30 eV, is 1% above ωB97M-V's vertical ionisation energy without its spin–orbit shift. Its peak is 15% above that on Hartree–Fock's levels, and its rate at kT = 3 eV is 21% above theirs."}, "in_ωB97M-V": {"dipole_moment_D": 0.61, "mean_polarisability_Å³": 14.9}, "atoms_in_ωB97X-D3(BJ)_Å": "Ru 0.000 0.000 0.000; C 1.947 0.556 -0.928; C 0.892 1.116 -1.708; C -0.152 0.278 -2.204; C -0.140 -1.120 -1.919; C 0.915 -1.681 -1.138; C 1.959 -0.843 -0.643; H 2.747 1.196 -0.551; H 0.885 2.186 -1.930; H -0.958 0.707 -2.803; H -0.937 -1.762 -2.301; H 0.925 -2.752 -0.923; H 2.768 -1.273 -0.049", "run_times": ["ωB97X-D3(BJ) relaxations of a neutral species, with its vibrations, and its single points in four functionals and with spin–orbit coupling, and its ions at that structure, its Hartree–Fock orbitals and its dipole in small fields, in PySCF (13 atoms): 1,230 s on 8 vCPUs (AMD EPYC).", "ωB97X-D3(BJ) single points of a neutral and its cation, with the neutral's Hartree–Fock orbitals and G0W0 levels, in PySCF (13 atoms): 115 s on 8 vCPUs (AMD EPYC)."]}